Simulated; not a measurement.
{"formula": "Cu2MgSnTe4", "space_group": "I-42m", "property": "point defect", "of": {"defect": "Mg vacancy"}, "method": {"name": "r²SCAN+rVV10 supercell at one k-point, searched from several starting structures in PBEsol, corrected for its size, and set against HSE06's band edges", "program": "VASP 6.6.1, with our DFT code for the band edges and the permittivity, and pydefect 0.10.1 for the correction", "known_error": "This sort of defect wasn't checked systematically, but donors' levels deeper than 0.1 eV were 0.4 eV from measured ones on average, and anion vacancies' 0.6 eV; formation energies were 0.5 eV off for Schottky and Frenkel pairs, nearly all in halides, and a like calculation of neutral oxygen vacancies was 0.8 eV off."}, "notes": ["At a charge of 0 or above, the vacancy's holes can bond the anions around it in many ways. So further starting structures brought those anions together, or moved one towards the empty site. The most promising new structures, if any, were also relaxed in r²SCAN+rVV10, and count where it finds them clearly lower. A still lower one isn't ruled out.", "Only the nearest neighbours are listed, so longer bonds may be left out.", "The remaining notes are on the crystal's structure and ground state.", "The ground state's two gaps alone don't show whether spin–orbit coupling has inverted the bands.", "r²SCAN+rVV10 puts Cu's and Ag's filled d levels too high, so such a compound's gap is typically 0.6 to 1.1 eV too narrow, and can close.", "With spin–orbit coupling a gap in r²SCAN+rVV10 is usually too narrow, unless the bands are inverted, so it needn't be nearer the real one than the gap without."], "caution": "Some of these results are doubtful; see the notes after them.", "values": {"host_band_gap_eV": 0.93, "stable_charges": [0, -1, -2], "further_charges_may_be_stable": true, "transition_levels": [{"charges": "0/-1", "above_valence_band_eV": 0.06, "below_conduction_band_eV": 0.88, "kind": "shallow acceptor"}, {"charges": "-1/-2", "above_valence_band_eV": 0.22, "below_conduction_band_eV": 0.71, "kind": "shallow acceptor"}], "formation_energy_with_fermi_level_at_valence_band_top_eV": {"0": 1.45, "-1": 1.51, "-2": 1.73}, "formation_energy_with_fermi_level_in_mid_gap_eV": 0.8, "growth_for_these_energies": {"favours_the_defect": "most", "chemical_potentials_from_elements_at_0_K_eV": {"Mg": -1.97}, "in_equilibrium_with": ["the phases into which the crystal would decompose, in its place", "solid MgTe from the Materials Project", "solid MgTe₂ from the Materials Project"]}, "opposite_growth": {"chemical_potentials_from_elements_at_0_K_eV": {"Mg": -1.84}, "in_equilibrium_with": ["the phases into which the crystal would decompose, in its place", "elemental Cu", "solid MgTe from the Materials Project", "solid SnTe from the Materials Project", "solid Cu₅Sn₂Te₇ from the Materials Project"], "adds_to_formation_energy_eV": 0.13}}, "structure": {"cell": {"a": 6.197, "c": 12.299}, "sites": [["Cu", "4d", 0, 0.5, 0.25], ["Mg", "2a", 0, 0, 0], ["Sn", "2b", 0, 0, 0.5], ["Te", "8i", 0.2497, 0.2497, 0.1405]], "relaxed_in": "r²SCAN+rVV10", "starting_structure": "a calculated one from the Open Quantum Materials Database"}, "ground_state": {"method": "r²SCAN+rVV10", "program": "our DFT code", "energy_above_hull_meV_per_atom": 28, "magnetic_order": "none"}, "notes_on_the_results": {"notes": ["Charges from +2 to −2 were calculated, in a supercell of 48 atoms whose images lie 11.6 Å apart. There, at one mean-value k-point, away from Γ, VASP relaxed 13 defect structures with PBEsol, and then, with r²SCAN+rVV10, the best at each charge that the defect held. A relaxation stops, often at its first step in the second functional, once it is predicted to gain under 4 meV more in the first or 8 meV in the second, and that gain is counted. One that runs out of steps may have up to 50 meV left. The size correction (after Kumagai and Oba) uses a static permittivity of 11.1 to 12.1 by axis, from our DFT code's perturbation theory with r²SCAN. That functional gives this crystal a direct gap of only 0.41 eV, so the permittivity is a rough one, from a coarse k-mesh that avoids the points of high symmetry.", "Aligned by the mean electrostatic potential, HSE06's valence-band top lies 0.43 eV below r²SCAN+rVV10's, and its conduction-band bottom 0.10 eV above r²SCAN+rVV10's, whose gap is 0.40 eV with the supercell's settings. These values leave out spin–orbit coupling, which narrows the ground state's gap by 0.16 eV. Unless it is said below, a deep level stays put while those edges move, so its depth changes by that edge's shift.", "The level (0/−1) is shallow: no deeper state of its hole was found by a search that began in PBEsol, and a hydrogen-like model with a calculated band mass of 0.53 free-electron masses binds it by roughly 0.055 eV. The level (−1/−2) is shallow: no deeper state of its hole was found by a search that began in PBEsol, and a hydrogen-like model with a calculated band mass of 0.53 free-electron masses binds it by roughly 0.22 eV.", "At a charge of −2, its 4 nearest Te (at first 2.79 Å away) move about 0.25 Å inwards.", "At a charge of 0 it or the atoms near it can rearrange, but the best such structure that was found misses being stable by 0.79 eV where it comes nearest: one Te atom nearby moves 3.4 Å, into the empty site, and then has 3 Te at 2.92 to 3.03 Å.", "These energies put the crystal 28 meV per atom above its competing phases of other formulas, which is within the functional's error, so it is taken as level with them, which narrows the chemical potentials' range or fixes them.", "With the Fermi level at the conduction-band bottom, Cu on Mg's site and a distant vacancy of Cu together cost 0.6 eV less, so there this vacancy may turn into such a pair.", "With the Fermi level at the valence-band top, the formation energy is 2.84 eV at a charge of +2 and 2.41 eV at +1. By these runs those charges are never stable, and in a larger cell the defect may not keep them.", "With the Fermi level less than 0.07 eV below the conduction-band bottom its energy is below zero, so it would form until it had pushed the Fermi level back."]}, "run_times": {"this_property": ["Our DFT code, r²SCAN single point, 2 runs (8 atoms): 11 s (144 k-points) and 16 s (36 k-points) on 4 vCPUs (AMD EPYC).", "Our DFT code, r²SCAN single point with band energies, 3 runs (8 atoms): from 10 s (75 k-points, bands at 4 k-points) to 23 s (5×5×5 k-mesh, bands at 61 k-points) on 4 vCPUs (AMD EPYC), summing to 47 s.", "Our DFT code, HSE06 single point with band energies (8 atoms, 75 k-points, bands at 2 k-points): 76 s on 16 vCPUs (AMD EPYC).", "Our DFT code, HSE06 single point (8 atoms, 75 k-points): 31 s on 16 vCPUs (AMD EPYC).", "Our DFT code, r²SCAN DFPT permittivity and Born charges with their ground state (8 atoms, 32 k-points): 6.8 min on 4 vCPUs (AMD EPYC).", "Our DFT code, r²SCAN DFPT Γ-point phonons with their ground state (8 atoms, 32 k-points): 30 min on 4 vCPUs (AMD EPYC).", "pydefect, finite-size charge corrections, 9 runs: 2 to 3 s each on 4 vCPUs, summing to 25 s.", "Its runs, timed or not, include those on the perfect crystal, and any on an element, but not those behind its hull of competing phases."]}}